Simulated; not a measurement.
{"formula": "PbInAlCl6", "space_group": "P312", "property": "refractive index and optical absorption", "method": {"name": "r²SCAN+rVV10 by independent particles, moved to HSE06's gap, without excitons, local fields, phonons or spin–orbit coupling", "program": "dft", "known_error": "In our tests on 54 crystals with direct gaps over 1.2 eV, it missed the refractive index measured below the gap by 3% on average, while Abbe numbers were about a quarter too high, and absorption near the edge was often only half the measured."}, "notes": ["If p, d or f levels of Pb form a band edge, spin–orbit coupling mixes them, which can shrink the spread between polarisations.", "The onsets share the error of HSE06's gap. In our tests on ten halides of Tl or Pb, HSE06 without spin–orbit coupling missed the measured gap by 0.3 eV on average, either way.", "In our tests on five halides of Tl or Pb, HSE06's gap with the coupling was 0.4 to 1.0 eV narrower than the measured one.", "Coordinates of k are in the reciprocal axes of the conventional cell.", "The remaining notes are on the crystal's structure and ground state.", "Without spin–orbit coupling, the gap in r²SCAN+rVV10 of a halide of Tl or Pb is typically about 10% too narrow.", "With spin–orbit coupling a gap in r²SCAN+rVV10 is usually too narrow, so it needn't be nearer the real one than the gap without."], "caution": "Some of these results are doubtful; see the notes after them.", "values": {"refractive_index_at_long_wavelengths": 1.92, "electronic_permittivity": 3.69, "refractive_index_at_589_nm": 1.98, "refractive_index_at_589_nm_by_polarisation": {"across c": 2.01, "along c": 1.93}, "birefringence_at_long_wavelengths": 0.067, "birefringence_at_589_nm": 0.075, "abbe_number": 20, "onset_of_direct_absorption_at_1_per_μm_eV": 4.16, "onset_above_band_gap_eV": 0.18, "onset_of_direct_absorption_at_10_per_μm_eV": 4.33, "direct_absorption_at_589_nm_per_μm": 0, "efficiency_of_an_ideal_solar_cell_0.5_μm_thick_by_direct_absorption_percent": 0.0}, "structure": {"cell": {"a": 6.95, "c": 6.317}, "sites": [["Pb", "1a", 0, 0, 0], ["In", "1d", "1/3", "2/3", 0.5], ["Al", "1e", "2/3", "1/3", 0], ["Cl", "6l", 0.3914, 0.0645, 0.7816]], "relaxed_in": "r²SCAN+rVV10", "starting_structure": "a calculated one from the Alexandria database"}, "ground_state": {"method": "r²SCAN+rVV10", "program": "dft", "energy_above_hull_meV_per_atom": 95, "magnetic_order": "none"}, "notes_on_the_results": {"notes": ["Every transition is moved up by 0.53 eV, which makes the least direct gap 4.15 eV, as in HSE06. The band gap in HSE06 is 3.98 eV, and without phonons nothing is absorbed between the two.", "The transition across r²SCAN+rVV10's least direct gap, at a point near k = (0.33, 0.33, 0.14), is allowed: its Kane energy 2|p|²/m is 1.90 eV, as a mean over polarisations (2.9 across c and 0.00 along c).", "Some polarisation reaches 1 per μm at 4.15 eV, and at 4.23 eV all of them do, a spread of 0.08 eV. By axis, it is first reached at 4.15 eV across c and 4.23 eV along c.", "Up to 11 eV, the mean ε₂, smoothed by 0.1 eV, has peaks of 2.2 at 4.5 eV, 5.7 at 6.0 eV, 5.1 at 6.8 eV and 3.0 at 9.3 eV.", "Spin–orbit coupling, which is left out, narrows the least direct gap by 0.58 eV, and may move the onsets by as much."]}, "run_times": {"this_property": ["HSE06 single point with band energies (9 atoms, 3×3×3 k-mesh, bands at 7 k-points): 23 s on 16 vCPUs (Intel Xeon).", "r²SCAN+rVV10 single point with independent-particle optics (9 atoms, 80 k-points, 83 bands, k·p interpolation between the k-points): 73 s on 4 vCPUs (Intel Xeon).", "r²SCAN+rVV10 single point with independent-particle optics (9 atoms, 80 k-points, 1 k-point for the optics, 23 empty bands): 39 s on 4 vCPUs (Intel Xeon).", "Together these used 14 vCPU-minutes."]}}